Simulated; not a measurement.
{"formula": "Y2MgSe4", "space_group": "Fd-3m", "property": "Seebeck coefficient against doping and temperature", "of": {"carriers": "holes"}, "method": {"name": "Boltzmann equation at a constant relaxation time, on r²SCAN's bands with spin–orbit coupling and without rVV10", "program": "The DFT code and BoltzTraP2 26.3.1"}, "notes": ["BoltzTraP2 interpolated the bands from 35 k-points that symmetry leaves distinct, and misses further points near the edges by about 1 meV.", "Each mass is that of one parabolic band with as many holes and the same conductivity or Seebeck coefficient.", "While one sign of carrier conducts, the coefficient depends on how the relaxation time changes with energy, and not on its length. The second set of values has scattering in proportion to the density of states, which in doped crystals missed measurements by more, nearly always falling short, and sometimes had the wrong sign.", "The highest power factor is sought among the dopings of 10¹⁷ to 10²¹ per cm³ that give the coefficient the carriers' own sign, and leave the Fermi level within 0.5 eV of the gap.", "Doping only moves the Fermi level in the static crystal's bands, which is crude at 10²¹ per cm³. Phonon drag and polarons are left out, and whether the crystal can be so doped or so heated isn't calculated.", "The remaining notes are on the crystal's structure and ground state.", "The gap in r²SCAN+rVV10 is typically 20 to 30% too narrow, by our tests."], "caution": "Some of these results are doubtful; see the notes after them.", "structure": {"origin_choice": 2, "cell": {"a": 11.588}, "sites": [["Y", "16c", 0, 0, 0], ["Mg", "8b", 0.375, 0.375, 0.375], ["Se", "32e", 0.2459, 0.2459, 0.2459]], "relaxed_in": "r²SCAN+rVV10", "starting_structure": "a calculated one from the Materials Project"}, "values": {"net_doping_per_cm3": [1e+18, 1e+19, 1e+20, 1e+21], "seebeck_coefficient_microvolt_per_K": {"300 K": [534, 337, 155, 45], "600 K": [628, 430, 238, 86], "900 K": [684, 486, 291, 118]}, "seebeck_coefficient_with_scattering_by_density_of_states_microvolt_per_K": {"300 K": [478, 283, 110, 7], "600 K": [567, 369, 179, 29], "900 K": [618, 420, 226, 56]}, "conductivity_over_relaxation_time_1e18_per_ohm_m_s": {"300 K": [0.03, 0.3, 2.9, 22], "600 K": [0.027, 0.27, 2.6, 20], "900 K": [0.023, 0.23, 2.2, 18]}, "undoped_seebeck_coefficient_microvolt_per_K": {"900 K": -409}, "undoped_seebeck_coefficient_with_scattering_by_density_of_states_microvolt_per_K": {"900 K": -872}, "undoped_conductivity_over_relaxation_time_1e18_per_ohm_m_s": {"900 K": 0.00017}, "undoped_carriers_of_each_sign_per_cm3": {"900 K": 2100000000000000.0}, "fermi_level_below_the_valence_band_top_eV": {"300 K": [-0.1, -0.03, 0.04, 0.22], "600 K": [-0.25, -0.13, 0.0, 0.2], "900 K": [-0.43, -0.25, -0.07, 0.18]}, "conductivity_mass_in_electron_masses": {"300 K": [0.94, 0.94, 0.98, 1.3], "600 K": [1.1, 1.1, 1.1, 1.4], "900 K": [1.2, 1.2, 1.3, 1.6]}, "seebeck_mass_in_electron_masses": {"300 K": [1.4, 1.4, 1.4, 1.5], "600 K": [1.4, 1.4, 1.4, 1.5], "900 K": [1.5, 1.5, 1.5, 1.5]}, "highest_power_factor_over_relaxation_time_1e10_W_per_m_K2_s": {"300 K": 7.0, "600 K": 18, "900 K": 28}, "doping_at_that_power_factor_per_cm3": {"300 K": 1e+20, "600 K": 4e+20, "900 K": 5e+20}, "seebeck_coefficient_at_that_power_factor_microvolt_per_K": {"300 K": 137, "600 K": 146, "900 K": 162}, "gap_of_these_bands_eV": 1.66}, "ground_state": {"method": "r²SCAN+rVV10", "program": "dft", "energy_above_hull_meV_per_atom": 7, "magnetic_order": "none"}, "notes_on_the_results": {"notes": ["The bands have a gap of 1.66 eV, against a gap of 1.79 eV without spin–orbit coupling.", "Within 0.3 eV of their top, the valence bands have maxima at Γ (one valley, shared by 2 bands).", "The undoped values hang on the gap, and the coefficient above all on the assumption that electrons and holes have the same relaxation time. At 900 K they hold only for a perfect crystal, since a real one's defects can outnumber so few carriers. At 900 K the coefficient can be tens of μV/K off, since the sums count no state over 18 kT from the Fermi level. At 300 and 600 K the gap is too wide for the sums to give them."], "on_the_method": {"known_error": "In our only tests with gaps over 1 eV in r²SCAN, on three oxides and TiCoSb, whose gaps reach 2.2 eV, it fell short of all 14 measured coefficients, typically by a third."}}, "run_times": {"this_property": ["r²SCAN single point, 2 runs (14 atoms): 11 s (3×3×3 k-mesh) and 12 s (5×5×5 k-mesh) on 4 vCPUs (AMD EPYC).", "r²SCAN single point with band energies, 2 runs (14 atoms, 3×3×3 k-mesh): 8 s (bands at 2 k-points) and 14 s (bands at 22 k-points) on 4 vCPUs (AMD EPYC).", "r²SCAN+SOC single point with band energies, 3 runs (14 atoms, 3×3×3 k-mesh): from 13 s (bands at 10 k-points) to 29 s (bands at 39 k-points) on 16 vCPUs (AMD EPYC), summing to 55 s.", "BoltzTraP2, band interpolation and Boltzmann transport (14 atoms, 9 bands, 35 irreducible k-points): 4 s on 4 vCPUs (AMD EPYC).", "BoltzTraP2, band interpolation and search for valleys (14 atoms, 9 bands, 35 irreducible k-points): 2 s on 4 vCPUs (AMD EPYC).", "Together these used 18 vCPU-minutes."]}}